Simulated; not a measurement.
{"formula": "GdYH2Br4", "space_group": "P-6m2", "property": "Bader charges", "method": {"name": "r²SCAN+rVV10, with Bader's analysis of the density", "program": "our DFT code", "known_error": "In our tests on over 100 crystals, our DFT code's and VASP's mean charges of an element differed by 0.01 e in the median, and by about 0.3 e at most, in perchlorates, where our DFT code's match a calculation with all the electrons."}, "notes": ["A Bader charge is not an oxidation state: in a salt it's usually smaller, and in an alloy it also counts how the atoms share the space.", "Our own script averages the atoms' charges, and gives any maximum of the density on a bond between two like atoms of a non-metal or metalloid to those atoms.", "The remaining notes are on the crystal's structure and ground state.", "The gap of a halide in r²SCAN+rVV10 is typically 25 to 35% too narrow, by our tests.", "r²SCAN+rVV10 can choose the wrong magnetic order, or give one to a crystal that really has none."], "structure": {"cell": {"a": 3.839, "c": 13.985}, "sites": [["Gd", "1a", 0, 0, 0], ["Y", "1b", 0, 0, 0.5], ["H", "1c", "1/3", "2/3", 0], ["H", "1f", "2/3", "1/3", 0.5], ["Br", "2h", "1/3", "2/3", 0.364], ["Br", "2i", "2/3", "1/3", 0.1378]], "relaxed_in": "r²SCAN+rVV10", "starting_structure": "a calculated one from the Open Quantum Materials Database"}, "values": {"mean_charges_e": {"Gd": 1.9, "Y": 2.01, "H": -0.63, "Br": -0.67}, "mean_basin_volumes_Å3": {"Gd": 15.7, "Y": 13.9, "H": 7.6, "Br": 33.4}}, "ground_state": {"method": "r²SCAN+rVV10", "program": "our DFT code", "energy_above_hull_meV_per_atom": 0, "magnetic_order": "antiferromagnetic"}, "run_times": {"this_property": ["Our DFT code, r²SCAN+rVV10 single point with Bader charges (32 atoms, 144 k-points, spin-polarised): 4.0 min on 16 vCPUs (Intel Xeon)."]}}